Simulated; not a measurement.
{"formula": "Gd3FeO6", "space_group": "Cmc2_1", "property": "piezoelectric response", "method": {"name": "r²SCAN+U (U = 2.5 eV on Fe), from the Berry phases and stresses of strained cells, the Born charges and the vibrations at Γ, at 0 K, with those charges from Berry phases, and with the electronic permittivity in HSE06, in its magnetic order and averaged over that order's domains", "program": "dft", "known_error": "In our tests of r²SCAN on three crystals like wurtzite, d₃₃ was 2 to 20% from the measured one, and a soft crystal's coefficients, or those whose electrons' and atoms' parts largely cancel, can be much further off; none of those tests was on a magnet."}, "notes": ["The coefficients are the independent ones of one structural domain, in Voigt's notation, with x along a and y in the plane of a and b. e is for a held strain, and d for a free crystal. Both change sign in the inverted crystal.", "The remaining notes are on the crystal's structure and ground state.", "In our tests on oxides, the gap in r²SCAN with a U missed measured ones by 0.5 eV on average, and was about as often too wide as too narrow.", "r²SCAN+U can choose the wrong magnetic order, or give one to a crystal that really has none."], "caution": "Some of these results are doubtful; see the notes after them.", "values": {"largest_longitudinal_e_C_per_m2": 0.24, "largest_longitudinal_d_pC_per_N": 2.2, "largest_shear_d_pC_per_N": 5.2, "size_of_hydrostatic_d_pC_per_N": 0.2, "largest_longitudinal_g_mV_m_per_N": 16.0, "largest_thickness_coupling_k2_percent": 0.2, "largest_shear_thickness_coupling_k2_percent": 0.9, "largest_clamped_film_e31f_C_per_m2": 0.28, "largest_harvesting_figure_GPa": 0.57, "e_C_per_m2": {"e15": 0.24, "e24": 0.15, "e31": -0.06, "e32": -0.18, "e33": 0.23}, "d_pC_per_N": {"d15": 5.2, "d24": 2.8, "d31": -0.3, "d32": -1.2, "d33": 1.3}, "elastic_constants_GPa": {"C11": 241, "C12": 82.2, "C13": 92.3, "C22": 232, "C23": 91.1, "C33": 290, "C44": 52.4, "C55": 47.2, "C66": 47.2}}, "structure": {"cell": {"a": 8.974, "b": 11.26, "c": 5.505}, "sites": [["Gd", "4a", 0, 0.1031, 0], ["Gd", "8b", 0.1927, 0.3943, 0.0451], ["Fe", "4a", 0, 0.3081, 0.5762], ["O", "4a", 0, 0.284, 0.2372], ["O", "4a", 0, 0.4605, 0.7251], ["O", "8b", 0.1571, 0.2372, 0.7536], ["O", "8b", 0.1603, 0.0152, 0.2734]], "relaxed_in": "r²SCAN+U (U = 2.5 eV on Fe)", "starting_structure": "a calculated one from the Materials Project"}, "ground_state": {"method": "r²SCAN+U", "program": "dft", "energy_above_hull_meV_per_atom": 9, "magnetic_order": "ferrimagnetic", "kind_of_order_is_decided_in_this_method": false}, "notes_on_the_results": {"notes": ["Those differ slightly, which adds to the error of any difference between the runs, and can by itself fail a check.", "Perturbation theory here doesn't take r²SCAN with spin, so the electronic permittivity, on which k² and g rest in part, is HSE06's. The field's k-mesh was a little too coarse. So HSE06's response is corrected by half of the change that PBEsol+U shows from that mesh to a converged one, since HSE06's electronic permittivity changed by about that share in our tests. Uncorrected, the mean electronic permittivity is 4.01. In our tests HSE06's electronic permittivity was 5% below the measured one in MnO, and 7 to 25% below PBEsol+U's in four oxides.", "The longitudinal e is largest in size along (x, y, z) = (0.53, 0.00, 0.85), at +0.24 C/m². Of that, +0.07 comes from the electrons with the atoms held, and +0.17 from the atoms' shifts, to which the vibration at 171 cm⁻¹ (66% O, 18% Gd and 16% Fe, by kinetic energy) gives +0.13.", "A plate's most nearly longitudinal thickness vibration has a coupling k² of up to 0.2%, with the plate's normal along (x, y, z) = (0.65, 0.00, 0.76). Along it, the static permittivity with the cell held is 15.1, and the stiffness against stretching is 231 GPa. A shear thickness vibration's k² is up to 0.9%, with the normal along a. Its motion is along (x, y, z) = (0.00, 0.00, 1.00), with an e of 0.24 C/m² in size and a stiffness at zero field of 47.2 GPa. The static permittivity along that normal is 15.2.", "In a film that its substrate holds in the plane, the transverse coefficient e₃₁,f, which is the charge on its faces for a stretch in the plane, is up to 0.28 C/m² in size, with the film's normal along (x, y, z) = (0.87, 0.00, 0.50). With that normal, e₃₁,f is −0.28 C/m² for a stretch along (x, y, z) = (−0.50, 0.00, 0.87), against −0.18 for one across that. Of the −0.28, +0.42 comes from the electrons with the atoms held, and −0.70 from the atoms' shifts. The harvesting figure e₃₁,f²/ε is up to 0.57 GPa, with the normal along (x, y, z) = (0.87, 0.00, 0.50), where the film's relative permittivity is 15.2.", "In size, the largest longitudinal d is 2.2 pC/N, along (x, y, z) = (0.74, 0.00, 0.67). The largest voltage coefficient g of a plate with electrodes on its faces, which is d over the free crystal's permittivity, both along its normal, is 16.0 mV m/N, along (x, y, z) = (0.74, 0.00, 0.68). The largest shear coefficient of any cut is 5.2 pC/N in size, with the field along a, and the shear in a plane that contains the field. The hydrostatic coefficient, which is the polarisation that an equal pressure on all sides gives, is 0.2 pC/N in size. For a field along the polar axis, in whichever sense gives the larger result, the least of the three principal strain coefficients is −1.2 pC/N.", "For comparison, the crystal was relaxed again and calculated wholly in PBEsol, with a U of 3.5 eV on Fe. Its volume there is 2.3% smaller. Its gap on the k-mesh is then 2.56 eV. That gives a largest longitudinal e of 0.23 C/m² and d of 2.1 pC/N. That relaxation, and any run in PBEsol with phonons or Berry phases, count in this record's times, but not in its values.", "The remaining notes are on the crystal's structure and ground state.", "The magnetic order is undecided, since the lowest states are too close to rank with confidence.", "The gap depends on the order: in r²SCAN+U and on the same k-points, another state, with opposed spins and no net moment, has a gap that is 0.09 eV wider."]}, "run_times": {"this_property": ["r²SCAN+U finite-difference Γ-point phonons with their ground state (20 atoms, 30 k-points, spin-polarised): 18 min on 16 vCPUs (Intel Xeon).", "r²SCAN+U single point with Berry-phase polarisation, 78 runs (20 atoms, spin-polarised): from 24 s (4×4×4 k-mesh) to 1.8 min (80 k-points) on 16 vCPUs, summing to 54 min.", "HSE06 single point (20 atoms, 8 k-points, spin-polarised): 38 s on 16 vCPUs (Intel Xeon).", "HSE06 DFPT permittivity and Born charges with their ground state (20 atoms, 8 k-points, spin-polarised): 16 min on 16 vCPUs (Intel Xeon).", "PBEsol+U single point, 2 runs (20 atoms, spin-polarised): 49 s (30 k-points) and 2.3 min (147 k-points) on 4 vCPUs (Intel Xeon).", "PBEsol+U single point (20 atoms, 147 k-points, spin-polarised): 28 s on 16 vCPUs (Intel Xeon).", "PBEsol+U single point with band energies, 3 runs (20 atoms, 147 k-points, spin-polarised): from 37 s (bands at 17 k-points) to 82 s (bands at 79 k-points) on 16 vCPUs (Intel Xeon), summing to 2.7 min.", "PBEsol+U DFPT permittivity and Born charges with their ground state (20 atoms, 8 k-points, spin-polarised): 1.8 min on 16 vCPUs (Intel Xeon).", "PBEsol+U DFPT permittivity and Born charges with their ground state (20 atoms, 54 k-points, further k-points of its own for the field's response, spin-polarised): 2.4 min on 16 vCPUs (Intel Xeon).", "PBEsol+U relaxation (20 atoms, 30 k-points, spin-polarised, 7 steps): 19 s on 16 vCPUs (AMD EPYC).", "PBEsol+U single point with band energies (20 atoms, 147 k-points, bands at 79 k-points, spin-polarised): 39 s on 16 vCPUs (AMD EPYC).", "PBEsol+U single point with band energies, 2 runs (20 atoms, 147 k-points, spin-polarised): 1.8 min (bands at 35 k-points) and 2.6 min (bands at 15 k-points) on 4 vCPUs (Intel Xeon).", "PBEsol+U DFPT Γ-point phonons, permittivity and Born charges with their ground state (20 atoms, 54 k-points, further k-points of its own for the field's response, spin-polarised): 4.8 min on 16 vCPUs (Intel Xeon).", "PBEsol+U single point with Berry-phase polarisation, 5 runs (20 atoms, 80 k-points, spin-polarised): 49 to 50 s each on 4 vCPUs (AMD EPYC), summing to 4.1 min.", "PBEsol+U single point with Berry-phase polarisation, 4 runs (20 atoms, 80 k-points, spin-polarised): 21 to 48 s each on 16 vCPUs, summing to 2.3 min.", "Together these used 29 vCPU-hours."]}}